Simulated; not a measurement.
{"formula": "Ba4Zn3Ga", "space_group": "Pmm2", "property": "orbital make-up of the electronic states", "method": {"name": "r²SCAN, with Löwdin's projections of the states", "program": "our DFT code", "known_error": "In our tests on 61 crystals, our DFT code and VASP agreed within 0.05 eV on a centre and 1 point on a share nine times in ten, but another choice of orbitals often changes a share by 10 to 60% of itself, and typically moves a centre by 0.1 eV, or by 0.3 for an early metal's d and 0.7 for a metal's p."}, "notes": ["Our DFT code projects the states on free atoms' orbitals, made orthogonal by Löwdin's method, and our own script averages over energy, so counts and shares are approximate.", "A shell's centre is the mean energy of the middle 80% of its filled states, over all its element's atoms, and its marks are the means around their 10% and 90% points. Its count includes its share of the bonds, so a formally empty shell has one too.", "In our tests against measurement (in arXiv:1505.05245 and arXiv:2007.11150), r²SCAN put the d states of Zn and Cd 1.6 to 3.2 eV too high.", "Energies are from the Fermi level, and states are counted down to −17 eV. A shell may have gaps between its marks, so its centre is a mean and needn't be a level. Weight in a distant band can pull a mark far out, and the centre too.", "Densities of states are of both spins, and are converged to about 5%, except beside narrow peaks and in dips. Those at the Fermi level are averaged over about 0.1 eV, so beside a steep edge they take in its tail.", "The rest of the states lies in shells that aren't named, such as most elements' outer s, or in no orbital, as between the atoms. Most metals' empty p shells aren't projected on, so their neighbours' counts and shares take in part of that weight.", "The empty d shell of Ba is projected on for the shares, and not for the counts.", "The d shell of Ba is wide enough to take in part of the neighbours' states, so its weight at the Fermi level can be too high.", "These states are calculated without spin–orbit coupling, which would split Ba 5p."], "values": {"filled_shells": {"Ba 5p": {"electrons_per_atom": 6.0, "centre_eV": -14.34, "lower_mark_eV": -14.6, "upper_mark_eV": -14.1}, "Zn 3d": {"electrons_per_atom": 10.0, "centre_eV": -7.24, "lower_mark_eV": -7.6, "upper_mark_eV": -6.8}, "Ga 4s": {"electrons_per_atom": 1.7, "centre_eV": -5.9, "lower_mark_eV": -7.7, "upper_mark_eV": -2.6}, "Ga 4p": {"electrons_per_atom": 3.6, "centre_eV": -1.44, "lower_mark_eV": -5.0, "upper_mark_eV": -0.4}}, "states_at_the_fermi_level_per_eV_per_atom": 0.65, "mean_states_per_eV_per_atom_in_ranges_from_the_fermi_level": {"−1.5 to 0 eV": 0.7, "−0.3 to 0 eV": 0.68, "0 to 0.3 eV": 0.83, "0 to 1.5 eV": 0.93}, "shares_at_the_fermi_level_percent": {"Ba 5d": 72, "Ga 4p": 6, "the rest": 21}, "states_at_the_fermi_level_per_eV_per_atom_of_its_element": {"Ba 5d": 0.93, "Zn 3d": 0.006, "Ga 4s": 0.009, "Ga 4p": 0.33}}, "structure": {"cell": {"a": 4.619, "b": 5.387, "c": 11.116}, "sites": [["Ba", "1a", 0, 0, 0], ["Ba", "1b", 0, 0.5, 0.4972], ["Ba", "1c", 0.5, 0, 0.3014], ["Ba", "1d", 0.5, 0.5, 0.8001], ["Zn", "1a", 0, 0, 0.6888], ["Zn", "1b", 0, 0.5, 0.1896], ["Zn", "1c", 0.5, 0, 0.6094], ["Ga", "1d", 0.5, 0.5, 0.1086]], "relaxed_in": "r²SCAN", "starting_structure": "a calculated one from the Alexandria database"}, "ground_state": {"method": "r²SCAN", "program": "our DFT code", "energy_above_hull_meV_per_atom": 3, "magnetic_order": "none"}, "notes_on_the_results": {"notes": ["Within 1.5 eV of the Fermi level the density of states, per eV and atom and averaged over about 0.1 eV, is highest (1.50) at +1.30 eV. Within 1.5 eV of the Fermi level it is lowest (0.34) at the lower end of that range."]}, "run_times": {"this_property": ["Our DFT code, r²SCAN single point with density of states, 2 runs (8 atoms, 224 k-points, 1,008-point k-mesh for the density of states): 44 to 66 s each on 16 vCPUs (AMD EPYC).", "Of these, the runs added for the analysis of the shells (methods run: r²SCAN) used 18 vCPU-minutes.", "Of these, the runs added for the analysis of the Fermi level (methods run: r²SCAN) used 12 vCPU-minutes.", "A calculation may also rest on runs that weren't added for it."]}}